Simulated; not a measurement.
{"formula": "Ca5Rh19P12", "space_group": "P-62m", "property": "plasma frequency and Fermi velocity", "method": {"name": "r²SCAN", "program": "The DFT code and BoltzTraP2 26.3.1", "known_error": "In our tests on 28 metals, its plasma frequencies missed the measured ones by 13% in the median and were mostly too high, most of all in the magnets Fe and FeSn, at 1.7 and 2.6 times the measured."}, "notes": ["BoltzTraP2 interpolated the bands from 130 irreducible k-points. The sums over the Fermi surface are at 300 K, without spin–orbit coupling. The plasma frequency is Drude's, unscreened. All electrons are taken to have one mean free path λ, which isn't calculated. Correlations that make electrons heavier are left out."], "values": {"plasma_frequency_eV": 1.46, "rms_fermi_velocity_1e5_m_per_s": 1.33, "resistivity_times_mean_free_path_1e-16_ohm_m2": 36.8, "lowest_plasma_frequency_eV": 0.98, "highest_plasma_frequency_eV": 2.11, "resistivity_times_mean_free_path_along_best_axis_1e-16_ohm_m2": 18.4, "resistivity_times_mean_free_path_along_worst_axis_1e-16_ohm_m2": 73.6}, "structure": {"cell": {"a": 12.598, "c": 3.9}, "sites": [["Ca", "2c", "1/3", "2/3", 0], ["Ca", "3g", 0.1836, 0, 0.5], ["Rh", "1a", 0, 0, 0], ["Rh", "3f", 0.5459, 0, 0], ["Rh", "3g", 0.7159, 0, 0.5], ["Rh", "6j", 0.1808, 0.8039, 0], ["Rh", "6k", 0.1295, 0.4887, 0.5], ["P", "3f", 0.3658, 0, 0], ["P", "3f", 0.8188, 0, 0], ["P", "6k", 0.1681, 0.6861, 0.5]], "relaxed_in": "r²SCAN", "starting_structure": "a measured one from the Crystallography Open Database"}, "ground_state": {"method": "r²SCAN", "program": "dft", "energy_above_hull_meV_per_atom": 0, "magnetic_order": "none"}, "notes_on_the_results": {"notes": ["The plasma frequency is 0.98 eV in the ab plane and 2.11 along c, with a root mean square of 1.46. On their own k-mesh, these sums have 0.68 states per eV and atom at the Fermi level.", "The resistivity times λ is 73.6 × 10⁻¹⁶ Ω m² in the ab plane and 18.4 along c, with a harmonic mean of 36.8."]}, "run_times": {"this_property": ["r²SCAN single point with band energies, 5 runs (36 atoms, 160 k-points): from 45 s (bands at 28 k-points) to 4.1 min (bands at 320 k-points) on 16 vCPUs (AMD EPYC), summing to 12 min.", "BoltzTraP2, band interpolation and Boltzmann transport, 3 runs (36 atoms, 15 bands): from 4 s (28 irreducible k-points) to 5 s (54 irreducible k-points) on 4 vCPUs (AMD EPYC), summing to 13 s.", "Together these used 3.2 vCPU-hours."]}}